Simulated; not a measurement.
{"formula": "MnGa2TeSe3", "space_group": "P1", "property": "electronic permittivity and Born charges", "method": {"name": "HSE06 perturbation theory, with the ions held, on the structure from r²SCAN+rVV10, in its magnetic order", "program": "dft", "known_error": "In our tests of HSE06 on 15 magnetic insulators, beside four in which it gave no value or didn't finish, the electronic permittivity was typically 6% from the measured one, and no crystal's mean error was much over 10%, except in two compounds of Eu, whose values were 20 and 51% too high."}, "notes": ["The indices and the reflectance, at normal incidence, hold well below the gap and above the vibrations, and the polarisability is by Clausius and Mossotti's relation. A single permittivity is a mean over directions, and the single index and the reflectance follow from the mean electronic permittivity. The principal indices are listed lowest first, and the birefringence is their spread.", "Tensors have x along a and y in the plane of a and b, and a Born tensor is that of the atom at its site's listed position, with a row for each direction of the field. An element's sites are numbered in the structure's order.", "The structure's stability wasn't tested in HSE06.", "The values leave out spin–orbit coupling.", "The remaining notes are on the crystal's structure and ground state.", "Without a U, the gap in r²SCAN+rVV10 of a compound with moments on an open d shell can be several times too narrow.", "r²SCAN+rVV10 can choose the wrong magnetic order, or give one to a crystal that really has none."], "caution": "Some of these results are doubtful; see the notes after them.", "structure": {"cell": {"a": 5.723, "b": 5.824, "c": 6.787, "alpha": 113.96, "beta": 114.34, "gamma": 90.85}, "sites": [["Mn", "1a", 0, 0, 0], ["Ga", "1a", 0.5281, 0.4875, 0.012], ["Ga", "1a", 0.7842, 0.2587, 0.5209], ["Te", "1a", 0.3974, 0.8602, 0.2925], ["Se", "1a", 0.156, 0.1219, 0.7491], ["Se", "1a", 0.626, 0.6048, 0.7459], ["Se", "1a", 0.9085, 0.3944, 0.2776]], "relaxed_in": "r²SCAN+rVV10", "starting_structure": "a calculated one from the Open Quantum Materials Database"}, "values": {"electronic_permittivity": 6.7, "refractive_index": 2.59, "principal_refractive_indices": [2.567, 2.582, 2.616], "birefringence": 0.049, "reflectance_below_the_gap": 0.196, "electronic_polarisability_Å3_per_formula_unit": 28.7, "electronic_permittivity_tensor": [[6.64, 0.03, -0.08], [0.03, 6.65, 0.01], [-0.08, 0.01, 6.81]], "born_charges_e": [{"site": "Mn", "mean": 1.93, "tensor": [[1.98, -0.33, -0.03], [0.38, 2.15, 0], [0.05, -0.03, 1.66]]}, {"site": "Ga1", "mean": 2.64, "tensor": [[2.65, 0.53, -0.02], [-0.59, 2.61, -0.01], [-0.03, 0.11, 2.66]]}, {"site": "Ga2", "mean": 2.62, "tensor": [[2.44, -0.33, 0.03], [0.34, 2.49, 0.01], [-0.03, 0.06, 2.95]]}, {"site": "Te", "mean": -1.41, "tensor": [[-1.21, 0.42, -0.47], [0.35, -1.59, -0.32], [-0.38, -0.33, -1.43]]}, {"site": "Se1", "mean": -1.94, "tensor": [[-2.07, -0.36, -0.43], [-0.43, -1.76, 0.22], [-0.47, 0.22, -1.99]]}, {"site": "Se2", "mean": -1.91, "tensor": [[-1.99, -0.34, 0.43], [-0.39, -1.82, -0.5], [0.56, -0.46, -1.92]]}, {"site": "Se3", "mean": -1.93, "tensor": [[-1.79, 0.41, 0.49], [0.34, -2.07, 0.6], [0.31, 0.43, -1.93]]}]}, "ground_state": {"method": "r²SCAN+rVV10", "program": "dft", "energy_above_hull_meV_per_atom": 15, "magnetic_order": "antiferromagnetic"}, "notes_on_the_results": {"notes": ["Those differ slightly, which adds to the error of any difference between the runs, and can by itself fail a check.", "The field's first k-mesh was too coarse, so HSE06's response is from a finer one."]}, "run_times": {"this_property": ["HSE06 single point (14 atoms, 12 k-points, spin-polarised): 47 s on 16 vCPUs (AMD EPYC).", "HSE06 DFPT permittivity and Born charges with their ground state (14 atoms, 12 k-points, spin-polarised): 17 min on 32 vCPUs (AMD EPYC).", "PBEsol+U single point (14 atoms, 32 k-points, spin-polarised): 34 s on 4 vCPUs (AMD EPYC).", "PBEsol+U single point (14 atoms, 126 k-points, spin-polarised): 16 s on 16 vCPUs (AMD EPYC).", "PBEsol+U single point with band energies, 4 runs (14 atoms, 126 k-points, spin-polarised): from 16 s (bands at 8 k-points) to 48 s (bands at 116 k-points) on 16 vCPUs (AMD EPYC), summing to 1.9 min.", "PBEsol+U DFPT permittivity and Born charges with their ground state (14 atoms, 12 k-points, spin-polarised): 91 s on 16 vCPUs (AMD EPYC).", "PBEsol+U DFPT permittivity and Born charges with their ground state (14 atoms, 48 k-points, 100-point k-mesh for the density and further k-points of its own for the field's response, spin-polarised): 3.8 min on 16 vCPUs (AMD EPYC).", "HSE06 DFPT permittivity and Born charges with their ground state (14 atoms, 60 k-points, further k-points of its own for the field's response, spin-polarised): 25 min on 32 vCPUs (AMD EPYC).", "Together these used 24 vCPU-hours."]}}